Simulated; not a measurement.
{"formula": "ThSnS", "space_group": "P4/nmm", "property": "relaxed structure and formation energy", "method": {"name": "r²SCAN", "program": "our DFT code", "known_error": "On compounds other than oxides and halides in our tests, it missed measured formation enthalpies by 0.06 eV per atom and volumes by 1.6% on average. Its competing phases and elements may have used any of our builds. Put on one zero, their energies agreed within 0.13 meV per atom in nine of ten, but about one magnetic run in fifty ended in another state."}, "notes": ["A learned potential took the relaxation's first steps, and DFT finished it. No distortion of lower symmetry was looked for, except any that an order of spins or orbitals brings, so the crystal may be unstable against one.", "The values with spin–orbit coupling rest on a further run, with no atom moved. All the others leave it out. In our tests on ThN and ThTe, the coupling raised the formation energy by 0.01 eV per atom in our DFT code, but by 0.06 and 0.03 in VASP.", "The hull is built from a list of measured and predicted phases of these elements, in the same method. Most of those were relaxed by a learned potential and then loosely by DFT, which in a few left the potential's cell as it was.", "In our tests the cohesive energies of Th to Cm missed by up to 1 eV per atom.", "The states at the Fermi level are averaged over about 0.1 eV.", "The formation energy is relative to fcc Th, grey Sn and orthorhombic S₈.", "Thorium has no stable isotope, so this crystal is radioactive."], "caution": "Some of these results are doubtful; see the notes after them.", "values": {"formation_energy_eV_per_atom": -1.506, "energy_above_hull_meV_per_atom": 0, "cohesive_energy_eV_per_atom": 5.56, "band_gap_eV": 0.0, "states_at_fermi_level_per_eV_per_atom": 0.34, "unenhanced_sommerfeld_coefficient_mJ_per_K2_per_mol_of_atoms": 0.81, "density_g_per_cm3": 8.5, "volume_Å3_per_atom": 24.94, "magnetic_order": "none", "formation_energy_with_spin_orbit_eV_per_atom": -1.503, "band_gap_with_spin_orbit_eV": 0.0, "states_at_fermi_level_with_spin_orbit_per_eV_per_atom": 0.34, "dimensions_of_bonding": 3, "is_polar": false, "nearest_neighbours_Å": {"Sn–Sn": 2.9, "Th–S": 2.91}, "neighbours": {"Th": "5 S (1 at 2.91 and 4 at 2.98 Å) and 4 Sn at 3.36 Å", "Sn": "4 Sn at 2.90 Å and 4 Th at 3.36 Å", "S": "5 Th (1 at 2.91 and 4 at 2.98 Å) [STh₅ square pyramid]"}, "lowest_mixture_of_other_formulas": [{"formula": "Th7S12", "space_group": "P-6", "share_of_atoms": 0.528, "formation_energy_eV_per_atom": -2.288, "structure_is_from": "the Materials Project"}, {"formula": "ThSn2", "space_group": "Cmcm", "share_of_atoms": 0.417, "formation_energy_eV_per_atom": -0.583, "structure_is_from": "the Materials Project"}, {"formula": "Sn", "share_of_atoms": 0.056}], "energy_above_that_mixture_meV_per_atom": -55}, "structure": {"origin_choice": 2, "cell": {"a": 4.107, "c": 8.868}, "sites": [["Th", "2c", 0.25, 0.25, 0.2996], ["Sn", "2a", 0.75, 0.25, 0], ["S", "2c", 0.25, 0.25, 0.6275]], "relaxed_in": "r²SCAN", "before_relaxation": {"source": "a calculated one from the Open Quantum Materials Database", "space_group": "P4/nmm", "origin_choice": 2, "cell": {"a": 4.107, "c": 8.83}, "sites": [["Th", "2c", 0.25, 0.25, 0.3042], ["Sn", "2a", 0.75, 0.25, 0], ["S", "2c", 0.25, 0.25, 0.6311]]}}, "notes_on_the_results": {"notes": ["Through its 5 S, Th shares edges with 8 Th, and corners with 4 Th (Th–S–Th 155°). That count leaves out Sn.", "Learned potentials relaxed some other structures of this formula and put them higher, and DFT didn't calculate them, so one may still be lower. The nearest is in space group I4/mmm, and is estimated to lie about 15 meV per atom higher.", "The relaxed crystal is itself among the listed phases, one from OQMD.", "No lower state came from starting with parallel spins."]}, "run_times": {"relaxation_and_ground_state": ["The learned potential PET-MAD, first guess at the structure, which DFT may not use (6 atoms): 17 s on 4 vCPUs (AMD EPYC).", "Our DFT code, r²SCAN single point, 5 runs (6 atoms): from 5 s (64 k-points, spin-polarised) to 9 s (216 k-points, spin-polarised, light settings) on 4 vCPUs, summing to 35 s.", "Our DFT code, r²SCAN relaxation, 2 runs (6 atoms, 5 steps): 16 s (576 k-points) and 19 s (294 k-points) on 4 vCPUs (Intel Xeon).", "Our DFT code, r²SCAN single point with band energies (6 atoms, 294 k-points, bands at 148 k-points): 16 s on 4 vCPUs (Intel Xeon 6975P-C).", "Our DFT code, r²SCAN single point with density of states (6 atoms, 128 k-points, 1,024-point k-mesh for the density of states): 8 s on 4 vCPUs (AMD EPYC 9R45).", "Our DFT code, r²SCAN+SOC single point with density of states (6 atoms, 128 k-points, 1,024-point k-mesh for the density of states): 4 s on one H100 GPU.", "Together these used 7.4 vCPU-minutes and 4 s of an H100."]}}